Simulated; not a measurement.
{"formula": "Mg2TiTa2O8", "space_group": "C2/c", "property": "magnetic ordering temperature, exchange couplings and magnons", "method": {"name": "r²SCAN+U (U = 1.4 eV on Ti) fit to collinear orders' energies, with a classical Monte Carlo", "program": "The DFT code and UppASD 6.0.2", "known_error": "On oxides and fluorides with a U it was mostly too low, and came within a quarter of the measured ordering temperature for 7 of 9 in our first test but only 1 of 11 in a second, where it gave 0.1 to 2 times the measured one, and it was far too high for a ferromagnetic iodide."}, "notes": ["The couplings are from the energies of collinear orders, with the relaxed crystal held. 13 runs were made, in cells of up to 52 atoms. The k-meshes have 32 to 64 points.", "The Curie–Weiss temperature is much rougher than an ordering temperature, and can have the wrong sign where couplings compete.", "A coupling's neighbours are the number of such pairs that an atom of its first site has, on average.", "With the same couplings, quantum spins S would have mean-field and Curie–Weiss temperatures (S + 1)/S times as large as these classical ones.", "With a U the couplings and magnons may still be too strong. Classical spins order too low, which can hide that in the temperature.", "The values leave out spin–orbit coupling.", "The remaining notes are on the crystal's structure and ground state.", "In our tests on oxides, the gap in r²SCAN with a U missed measured ones by 0.5 eV on average, and was about as often too wide as too narrow.", "r²SCAN+U can choose the wrong magnetic order, or give one to a crystal that really has none."], "values": {"neel_temperature_K": null, "mean_field_temperature_K": null, "curie_weiss_temperature_K": -113, "model_keeps_the_order": true, "magnon_bandwidth_meV": null, "mean_spins_with_what_they_induce_μB": {"Ti": 2.0}, "chief_couplings": [{"pair": "Ti–Ti", "distance_Å": 3.11, "neighbours": 2, "spins": "opposed", "J_meV": -11.5}, {"pair": "Ti–Ti", "distance_Å": 5.17, "neighbours": 2, "spins": "parallel", "J_meV": -3.2}]}, "structure": {"cell": {"a": 19.231, "b": 5.983, "c": 5.167, "beta": 90.61}, "sites": [["Mg", "8f", 0.2284, 0.1413, 0.253], ["Ti", "4e", 0, 0.1453, 0.25], ["Ta", "8f", 0.1182, 0.3348, 0.7513], ["O", "8f", 0.061, 0.129, 0.9006], ["O", "8f", 0.0737, 0.3925, 0.4155], ["O", "8f", 0.1878, 0.396, 0.0425], ["O", "8f", 0.192, 0.1458, 0.615]], "relaxed_in": "r²SCAN+U (U = 1.4 eV on Ti)", "starting_structure": "a calculated one from the Alexandria database"}, "ground_state": {"method": "r²SCAN+U", "program": "dft", "energy_above_hull_meV_per_atom": 56, "magnetic_order": "antiferromagnetic"}, "notes_on_the_results": {"notes": ["They are fitted to E = −Σ J e·e over pairs of unit vectors, so a positive J favours parallel spins. There are 5 couplings, out to 10.0 Å, which take in those of longer bonds. Of the couplings, 3 are too small to tell from none, and taken as none. The fit misses the energies by 0.14 meV per spin, where those energies span 23 meV per spin.", "All of one atom's couplings add up to: Ti +16.6 meV. In such a sum each counts as positive where it favours this order. In the model, parallel spins lie 23 meV per spin above this order, with the structure held.", "Cooled in UppASD, the model ends in a spiral or canted state, 0.06 meV per spin below this order. That gain is only 0.7% of the cooled state's energy. In that state the Ti–Ti pairs at 3.11 Å that are opposed in this order have a mean cosine of −0.90, and the Ti–Ti pairs at 5.17 Å that are parallel in this order have a mean cosine of +0.62. That is so near to this order that it counts as the same.", "In a classical Monte Carlo (UppASD) it is disordered even at a twenty-fifth of the 65 K of mean field, so no ordering temperature or magnons are given. Its couplings of over a twentieth of the strongest join the spins only into chains."]}, "run_times": {"this_property": ["r²SCAN+U single point, 13 runs (spin-polarised): from 16 s (52 atoms, 32 k-points) to 69 s (52 atoms, 36 k-points) on 16 vCPUs (AMD EPYC), summing to 8.4 min.", "UppASD, classical Heisenberg Monte Carlo temperature scan with the model's ground state (2 spins and 4 couplings per cell, supercells of some thousands of spins): 25 s on 16 vCPUs (AMD EPYC).", "Together these used 2.4 vCPU-hours."]}}